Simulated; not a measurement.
{"formula": "BaRuO3", "space_group": "P6_3/mmc", "property": "orbital make-up of the electronic states", "method": {"name": "r²SCAN, with Löwdin's projections of the states", "program": "our DFT code", "known_error": "In our tests on 61 crystals, our DFT code and VASP agreed within 0.05 eV on a centre and 1 point on a share nine times in ten, but another choice of orbitals often changes a share by 10 to 60% of itself, and typically moves a centre by 0.1 eV, or by 0.3 for an early metal's d and 0.7 for a metal's p."}, "notes": ["Our DFT code projects the states on free atoms' orbitals, made orthogonal by Löwdin's method, and our own script averages over energy, so counts and shares are approximate.", "A shell's centre is the mean energy of the middle 80% of its filled states, over all its element's atoms, and its marks are the means around their 10% and 90% points. Its count includes its share of the bonds, so a formally empty shell has one too.", "What a shell has below the lowest energy that is counted, as in the 2s bands of N, O and F, is left out, so its count can be short.", "Energies are from the Fermi level, and states are counted down to −12 eV, or −17 for Ba 5p. A shell may have gaps between its marks, so its centre is a mean and needn't be a level. Weight in a distant band can pull a mark far out, and the centre too.", "Densities of states are of both spins, and are converged to about 5%, except beside narrow peaks and in dips. Those at the Fermi level are averaged over about 0.1 eV, so beside a steep edge they take in its tail.", "The rest of the states lies in shells that aren't named, such as most elements' outer s, or in no orbital, as between the atoms. Most metals' empty p shells aren't projected on, so their neighbours' counts and shares take in part of that weight.", "The empty d shell of Ba is projected on for the shares, and not for the counts.", "The d shell of Ba is wide enough to take in part of the neighbours' states, so its weight at the Fermi level can be too high.", "These states are calculated without spin–orbit coupling, which would split Ba 5p.", "The remaining notes are on the crystal's structure and ground state.", "The measured crystal that matches it was made under high pressure, and may be only metastable at normal pressure.", "Without a U, r²SCAN can turn an insulating oxide or halide with moments into a metal.", "r²SCAN can give a metal moments that are too large, or that the real one lacks, and can choose the wrong order."], "caution": "The crystal's structure or ground state is in some doubt; see the notes after the results.", "structure": {"cell": {"a": 5.744, "c": 14.124}, "sites": [["Ba", "2b", 0, 0, 0.25], ["Ba", "4f", "1/3", "2/3", 0.0906], ["Ru", "2a", 0, 0, 0], ["Ru", "4f", "1/3", "2/3", 0.6564], ["O", "6h", 0.5148, 0.0296, 0.25], ["O", "12k", 0.1645, 0.329, 0.5801]], "relaxed_in": "r²SCAN", "starting_structure": "a measured one from the Crystallography Open Database"}, "values": {"filled_shells": {"Ba 5p": {"electrons_per_atom": 5.9, "centre_eV": -12.36, "lower_mark_eV": -12.7, "upper_mark_eV": -11.0}, "Ru 4d": {"electrons_per_atom": 5.9, "centre_eV": -4.01, "lower_mark_eV": -7.1, "upper_mark_eV": -0.6}, "O 2p": {"electrons_per_atom": 5.0, "centre_eV": -4.26, "lower_mark_eV": -6.8, "upper_mark_eV": -1.9}}, "states_at_the_fermi_level_per_eV_per_atom": 0.24, "mean_states_per_eV_per_atom_in_ranges_from_the_fermi_level": {"−1.5 to 0 eV": 0.41, "−0.3 to 0 eV": 0.22, "0 to 0.3 eV": 0.25, "0 to 1.5 eV": 0.33}, "shares_at_the_fermi_level_percent": {"Ru 4d": 65, "O 2p": 31, "Ba 5d": 2, "the rest": 2}, "states_at_the_fermi_level_per_eV_per_atom_of_its_element": {"Ba 5d": 0.024, "Ru 4d": 0.78, "O 2p": 0.12}}, "ground_state": {"method": "r²SCAN", "program": "our DFT code", "energy_above_hull_meV_per_atom": 0, "magnetic_order": "ferromagnetic"}, "notes_on_the_results": {"notes": ["Within 1.5 eV of the Fermi level the density of states, per eV and atom and averaged over about 0.1 eV, is highest (0.56) at +1.10 eV. It stays above half of that from +0.38 to +1.23 eV. Within 1.5 eV of the Fermi level it is lowest (0.12) at +1.40 eV.", "The remaining notes are on the crystal's structure and ground state.", "The Ru ions lie on a symmetry axis and, by a rough count from the net moment, may have their d level partly filled, and no run started from a Jahn–Teller distortion that alternates from ion to ion. So r²SCAN could have missed a gap that needs such a distortion, or an order of the orbitals or charges.", "The ground state leaves out spin–orbit coupling, which is strong on Ru, and can change or remove the moments, and with them the order and any gap."]}, "run_times": {"this_property": ["Our DFT code, r²SCAN single point with density of states, 2 runs (30 atoms, 147 k-points, 845-point k-mesh for the density of states, spin-polarised): 1.9 to 2.1 min each on 16 vCPUs (AMD EPYC).", "Of these, the runs added for the analysis of the shells (methods run: r²SCAN) used 34 vCPU-minutes.", "Of these, the runs added for the analysis of the Fermi level (methods run: r²SCAN) used 30 vCPU-minutes.", "A calculation may also rest on runs that weren't added for it."]}}